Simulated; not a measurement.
{"formula": "AuAlS2", "space_group": "Cc", "property": "effective masses", "method": {"name": "r²SCAN without spin–orbit coupling or phonons, as the bare bands' conductivity masses, averaged over each edge's carriers at 300 K", "program": "The DFT code and BoltzTraP2 26.3.1", "known_error": "In our tests against HSE06 with spin–orbit coupling, r²SCAN's mean masses were 8% off for the electrons of 12 semiconductors and 13% off for the holes of nine, which were mostly too light."}, "notes": ["A carrier's mass is the harmonic mean over directions.", "The distance to the next band is the least at one k-point, among the states within 0.1 eV of the edge.", "Spin–orbit coupling on its heavy atoms can change the masses markedly.", "Coordinates of k are in the reciprocal axes of the conventional cell.", "The remaining notes are on the crystal's structure and ground state.", "The gap in r²SCAN is typically 20 to 30% too narrow, by our tests.", "With spin–orbit coupling a gap in r²SCAN is usually too narrow, so it needn't be nearer the real one than the gap without."], "values": {"electron_mass_mₑ": 0.39, "electron_masses_by_direction_mₑ": {"at 2° from c": 0.25, "at 2° from the normal to the bc plane": 0.4, "along b": 0.82}, "electron_density_of_states_mass_mₑ": 0.43, "effective_density_of_conduction_states_at_300_K_per_cm3": 7.2e+18, "conduction_bottom_at": "Γ", "distance_to_the_next_conduction_band_eV": 0.63, "hole_mass_mₑ": 0.47, "hole_masses_by_direction_mₑ": {"along c": 0.24, "along b": 0.6, "normal to the bc plane": 1.8}, "hole_density_of_states_mass_mₑ": 0.62, "effective_density_of_valence_states_at_300_K_per_cm3": 1.2e+19, "valence_top_at": "zone-boundary point k = (0, 1, 0)", "distance_to_the_next_valence_band_eV": 1.18}, "structure": {"cell": {"a": 8.573, "b": 8.723, "c": 6.221, "beta": 131.4}, "sites": [["Au", "4a", 0, 0.0078, 0], ["Al", "4a", 0.0993, 0.3806, 0.4809], ["S", "4a", 0.1665, 0.3824, 0.1833], ["S", "4a", 0.265, 0.171, 0.7728]], "relaxed_in": "r²SCAN", "starting_structure": "a calculated one from the Alexandria database"}, "ground_state": {"method": "r²SCAN", "program": "dft", "energy_above_hull_meV_per_atom": 70, "magnetic_order": "none"}, "notes_on_the_results": {"notes": ["The remaining notes are on the crystal's structure and ground state.", "The crystal lies 70 meV per atom above another structure of this formula, one from OQMD in space group R-3m."]}, "run_times": {"this_property": ["r²SCAN single point with band energies (8 atoms, 60 k-points, bands at 91 k-points): 33 s on 4 vCPUs (Intel Xeon).", "r²SCAN single point with band energies, 4 runs (8 atoms, 60 k-points): from 12 s (bands at 235 k-points) to 19 s (bands at 320 k-points) on 16 vCPUs (Intel Xeon), summing to 63 s.", "BoltzTraP2, band interpolation and Boltzmann transport (8 atoms, 2 bands, 542 irreducible k-points): 8 s on 4 vCPUs (AMD EPYC).", "Together these used 20 vCPU-minutes."]}}